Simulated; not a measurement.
{"material": "amorphous Ti₀.₆Zn₀.₄O₁.₆ on SiGe", "family": "amorphous insulators on silicon, germanium and other cubic channels", "design": {"channel": "SiGe", "host": "Ti", "guest": "Zn", "share": 0.4, "nitrogen": 0}, "what": "one cell of amorphous Ti₀.₆Zn₀.₄O₁.₆", "formula": "Ti27Zn18O72", "method": "Quenched from the melt with the learned potential PET-MAD, which also gave the vibrations, and relaxed with its cell in r²SCAN (our DFT code). The gap with vibrations is from one snapshot, so its difference from the gap at rest is noisy. A gap is at Γ. It passes over one filled level for every 20 anions, and up to as many empty ones that are spread over fewer than ten atoms. The optical permittivity is from r²SCAN in VASP.", "check_against_measurements": {"summary": "This method failed its check, against internal photoemission from one group on 12 channels and photoemission from seven groups on silicon. Between channels, a change in the insulator's conduction edge over the channel's valence edge was 0.68 eV off (root mean square), where 0.5 was allowed and predicting no change gives 0.70. A change of insulator was 0.69 eV off for electrons, against 0.64, and 0.87 for holes, against 0.92. Without silica, both were about twice as far off as predicting no change. Against internal photoemission, the conduction edges of insulators other than silica lay 0.5 eV too low on silicon, on average, and 0.5 eV too high on germanium. Barriers for holes were 0.7 eV too high on average, and Al₂O₃'s and HfO₂'s on silicon 0.9 to 2.3 eV too high. Nine of the alloy channels weren't compared, SiGe among them. The channel's gap, which the barrier for electrons subtracts, is unchecked, as are the density, the permittivity and the bonds.", "properties": {}}, "caveats": ["By our own rule, a cell is partly crystallised if its cations' strongest Bragg peak is over half a perfect crystal's. Glassy ones have 0.15 to 0.4 of it, and some lie between.", "The hybrid's gaps of these glasses can miss those of real films by about 2 eV either way. Silica's is 9.9 eV against a measured 8.9 (Afanas'ev and Stesmans, 2000)."], "quench_ps": 15.6, "partly_crystallised": false, "density_g_cm3": 3.891, "optical_permittivity_zz": 4.212, "gap_ev": {"r2scan": 3.326, "hse06": 4.627, "dielectric_dependent_pbe0": 5.267, "dielectric_dependent_pbe0_with_vibrations": 5.283}, "cations": {"Ti": {"anions_around": 5.074, "median_bond_angstrom": 1.908}, "Zn": {"anions_around": 4.0, "median_bond_angstrom": 1.963}}, "largest_force_left_ev_angstrom": 0.055, "structure_from_learned_potential": {"lattice_angstrom": [[11.58, 0.0, 0.0], [0.0, 11.58, 0.0], [0.0, 0.0, 11.58]], "sites_fractional": [["O", 0.7869, 0.7, 0.8403], ["Ti", 0.1593, 0.7199, 0.7897], ["O", 0.9634, 0.5411, 0.9659], ["O", 0.6157, 0.8372, 0.6042], ["Ti", 0.6428, 0.6805, 0.5876], ["O", 0.4698, 0.7467, 0.3223], ["Zn", 0.6459, 0.5951, 0.2839], ["Zn", 0.3795, 0.356, 0.8349], ["Zn", 0.9103, 0.7929, 0.6472], ["O", 0.4358, 0.3753, 0.0866], ["O", 0.9954, 0.7441, 0.5123], ["Ti", 0.9, 0.5927, 0.8304], ["O", 0.6034, 0.6188, 0.4482], ["Zn", 0.2733, 0.3638, 0.1012], ["O", 0.8407, 0.4706, 0.7548], ["O", 0.9663, 0.1581, 0.8057], ["Ti", 0.0392, 0.2759, 0.1778], ["Ti", 0.357, 0.983, 0.1064], ["O", 0.3705, 0.2405, 0.3283], ["Zn", 0.1616, 0.6069, 0.2125], ["O", 0.2828, 0.7029, 0.4487], ["O", 0.3496, 0.7017, 0.0173], ["O", 0.5644, 0.1645, 0.2397], ["O", 0.0816, 0.6115, 0.3502], ["O", 0.7897, 0.6915, 0.3031], ["Zn", 0.7177, 0.1033, 0.288], ["O", 0.5312, 0.5868, 0.1549], ["O", 0.2758, 0.7277, 0.2292], ["Zn", 0.1111, 0.9405, 0.005], ["O", 0.2401, 0.3433, 0.925], ["O", 0.0339, 0.3708, 0.8239], ["Zn", 0.2901, 0.4435, 0.5771], ["O", 0.381, 0.4948, 0.4457], ["O", 0.5937, 0.016, 0.415], ["O", 0.886, 0.4731, 0.4475], ["O", 0.569, 0.1716, 0.9661], ["O", 0.0506, 0.3066, 0.4103], ["Ti", 0.5042, 0.2311, 0.101], ["Zn", 0.5591, 0.886, 0.2873], ["O", 0.7227, 0.2747, 0.7496], ["O", 0.1817, 0.1045, 0.3802], ["Zn", 0.8771, 0.6467, 0.4373], ["Ti", 0.0601, 0.9998, 0.3335], ["Ti", 0.4178, 0.7059, 0.1571], ["O", 0.9657, 0.0288, 0.4463], ["Ti", 0.8155, 0.8203, 0.2156], ["Ti", 0.1266, 0.6631, 0.489], ["Zn", 0.847, 0.4434, 0.0507], ["O", 0.1697, 0.5048, 0.0894], ["O", 0.1623, 0.088, 0.9298], ["O", 0.796, 0.6801, 0.586], ["O", 0.9356, 0.2931, 0.6119], ["Ti", 0.6853, 0.7086, 0.9553], ["O", 0.4341, 0.2299, 0.7389], ["O", 0.4027, 0.8861, 0.4952], ["Ti", 0.89, 0.0221, 0.8457], ["Ti", 0.2197, 0.2494, 0.3838], ["O", 0.2134, 0.9481, 0.1307], ["O", 0.4795, 0.8485, 0.113], ["O", 0.3745, 0.1394, 0.0977], ["O", 0.3949, 0.9774, 0.2805], ["Ti", 0.1237, 0.224, 0.8646], ["Ti", 0.5685, 0.4759, 0.0269], ["O", 0.7841, 0.139, 0.1261], ["Ti", 0.8857, 0.3063, 0.7789], ["Ti", 0.4626, 0.5983, 0.7634], ["O", 0.1934, 0.744, 0.6416], ["O", 0.7165, 0.5436, 0.007], ["O", 0.8379, 0.3101, 0.9424], ["O", 0.3765, 0.7471, 0.7931], ["Zn", 0.59, 0.1718, 0.7843], ["O", 0.694, 0.4379, 0.2928], ["Zn", 0.3365, 0.8309, 0.6381], ["O", 0.8477, 0.9194, 0.7327], ["Ti", 0.1174, 0.4663, 0.9427], ["Ti", 0.3082, 0.8366, 0.3593], ["O", 0.7624, 0.7739, 0.0754], ["O", 0.1811, 0.5773, 0.8595], ["O", 0.9527, 0.9012, 0.2279], ["O", 0.2012, 0.2034, 0.7335], ["O", 0.6031, 0.8383, 0.8905], ["Ti", 0.73, 0.2075, 0.9986], ["O", 0.714, 0.9326, 0.2509], ["Ti", 0.435, 0.6328, 0.4547], ["Ti", 0.331, 0.1628, 0.6435], ["O", 0.5339, 0.639, 0.9233], ["Ti", 0.8192, 0.3739, 0.3311], ["O", 0.53, 0.4289, 0.8758], ["Ti", 0.4426, 0.8002, 0.9303], ["O", 0.4333, 0.1183, 0.5143], ["O", 0.7567, 0.0806, 0.8908], ["O", 0.059, 0.2851, 0.0302], ["O", 0.0194, 0.1231, 0.2172], ["Ti", 0.4539, 0.1152, 0.3514], ["O", 0.1237, 0.5101, 0.5621], ["O", 0.648, 0.3382, 0.0735], ["Zn", 0.9194, 0.177, 0.4888], ["O", 0.6125, 0.5707, 0.7071], ["O", 0.91, 0.3802, 0.1956], ["O", 0.3231, 0.0043, 0.683], ["O", 0.7982, 0.2227, 0.3786], ["Zn", 0.9127, 0.0349, 0.1217], ["O", 0.949, 0.9611, 0.9783], ["O", 0.4546, 0.6694, 0.6093], ["Ti", 0.5288, 0.9774, 0.5518], ["O", 0.3771, 0.9458, 0.9446], ["O", 0.157, 0.8538, 0.8661], ["Ti", 0.0086, 0.4031, 0.5217], ["O", 0.5891, 0.0392, 0.6866], ["O", 0.3627, 0.487, 0.7227], ["O", 0.2642, 0.2821, 0.5364], ["Zn", 0.6671, 0.4278, 0.7675], ["O", 0.1625, 0.8809, 0.3765], ["Zn", 0.2598, 0.9942, 0.832], ["Zn", 0.6743, 0.9105, 0.755], ["O", 0.0018, 0.689, 0.7584], ["O", 0.1832, 0.3158, 0.2324]]}, "structure_after_r2scan": {"lattice_angstrom": [[11.828, -0.122, -0.263], [-0.122, 11.293, -0.04], [-0.263, -0.04, 11.577]], "sites_fractional": [["O", 0.7977, 0.7084, 0.8521], ["Ti", 0.1514, 0.7177, 0.7792], ["O", 0.969, 0.5448, 0.9706], ["O", 0.6168, 0.8382, 0.6037], ["Ti", 0.6411, 0.6792, 0.5898], ["O", 0.4658, 0.7476, 0.3262], ["Zn", 0.6424, 0.5834, 0.2906], ["Zn", 0.3712, 0.3601, 0.8364], ["Zn", 0.9048, 0.7996, 0.6407], ["O", 0.4375, 0.3747, 0.0765], ["O", 0.9866, 0.7512, 0.5084], ["Ti", 0.9042, 0.5993, 0.8346], ["O", 0.5984, 0.611, 0.4496], ["Zn", 0.2779, 0.3526, 0.1018], ["O", 0.8371, 0.474, 0.7615], ["O", 0.9609, 0.1583, 0.8027], ["Ti", 0.0405, 0.2735, 0.1741], ["Ti", 0.3553, 0.984, 0.1077], ["O", 0.3683, 0.244, 0.3274], ["Zn", 0.1623, 0.605, 0.2106], ["O", 0.2856, 0.6974, 0.445], ["O", 0.3569, 0.6999, 0.0137], ["O", 0.5626, 0.1662, 0.2388], ["O", 0.0769, 0.6221, 0.3381], ["O", 0.7833, 0.6839, 0.3076], ["Zn", 0.7141, 0.105, 0.2854], ["O", 0.5318, 0.5851, 0.1584], ["O", 0.2788, 0.7289, 0.2238], ["Zn", 0.1107, 0.9398, 0.9986], ["O", 0.2363, 0.3424, 0.9231], ["O", 0.0293, 0.3731, 0.8246], ["Zn", 0.2828, 0.455, 0.5731], ["O", 0.3768, 0.4867, 0.4416], ["O", 0.5891, 0.02, 0.4173], ["O", 0.8943, 0.4714, 0.4421], ["O", 0.5693, 0.1627, 0.9633], ["O", 0.0563, 0.3015, 0.4142], ["Ti", 0.51, 0.2307, 0.0948], ["Zn", 0.5593, 0.8865, 0.2926], ["O", 0.7184, 0.2746, 0.7493], ["O", 0.1887, 0.0951, 0.3825], ["Zn", 0.8685, 0.6423, 0.4448], ["Ti", 0.0618, 0.9932, 0.3418], ["Ti", 0.4185, 0.704, 0.1568], ["O", 0.9779, 0.0253, 0.4552], ["Ti", 0.8115, 0.8182, 0.228], ["Ti", 0.1215, 0.6918, 0.4703], ["Zn", 0.8503, 0.4464, 0.0483], ["O", 0.1812, 0.5027, 0.0885], ["O", 0.1609, 0.0859, 0.9186], ["O", 0.7917, 0.6772, 0.5877], ["O", 0.9357, 0.2984, 0.6136], ["Ti", 0.6916, 0.7115, 0.9579], ["O", 0.4261, 0.2311, 0.7434], ["O", 0.4017, 0.8845, 0.4992], ["Ti", 0.8877, 0.0212, 0.8479], ["Ti", 0.2218, 0.2473, 0.3823], ["O", 0.2142, 0.9475, 0.126], ["O", 0.4826, 0.8519, 0.1196], ["O", 0.3733, 0.1435, 0.0943], ["O", 0.3914, 0.9788, 0.2833], ["Ti", 0.1209, 0.2236, 0.854], ["Ti", 0.5678, 0.4811, 0.0252], ["O", 0.7841, 0.1338, 0.1268], ["Ti", 0.8803, 0.3073, 0.7749], ["Ti", 0.4664, 0.598, 0.7664], ["O", 0.1935, 0.7486, 0.6357], ["O", 0.718, 0.5443, 0.0092], ["O", 0.8365, 0.3077, 0.9429], ["O", 0.3927, 0.7503, 0.7915], ["Zn", 0.58, 0.1774, 0.787], ["O", 0.6988, 0.4269, 0.2914], ["Zn", 0.3395, 0.8288, 0.6407], ["O", 0.8429, 0.9223, 0.7285], ["Ti", 0.1179, 0.4668, 0.9438], ["Ti", 0.3089, 0.8336, 0.3587], ["O", 0.7631, 0.7807, 0.082], ["O", 0.1771, 0.5777, 0.8554], ["O", 0.9493, 0.8976, 0.2375], ["O", 0.1952, 0.2065, 0.7245], ["O", 0.6079, 0.8416, 0.8927], ["Ti", 0.7299, 0.204, 0.9979], ["O", 0.7132, 0.9304, 0.2641], ["Ti", 0.434, 0.6271, 0.4538], ["Ti", 0.3253, 0.1633, 0.6417], ["O", 0.5391, 0.6409, 0.9336], ["Ti", 0.8268, 0.3689, 0.3252], ["O", 0.5261, 0.4346, 0.8703], ["Ti", 0.4526, 0.8047, 0.9346], ["O", 0.4308, 0.1193, 0.5156], ["O", 0.7567, 0.0749, 0.8914], ["O", 0.0609, 0.2802, 0.0275], ["O", 0.0225, 0.1188, 0.221], ["Ti", 0.454, 0.1209, 0.3528], ["O", 0.1256, 0.5202, 0.552], ["O", 0.6469, 0.337, 0.0691], ["Zn", 0.9279, 0.1761, 0.4914], ["O", 0.6166, 0.5799, 0.7189], ["O", 0.9147, 0.3776, 0.1925], ["O", 0.3159, 0.004, 0.6822], ["O", 0.8082, 0.2165, 0.3769], ["Zn", 0.9109, 0.0292, 0.1246], ["O", 0.9512, 0.9599, 0.9808], ["O", 0.4576, 0.6629, 0.6084], ["Ti", 0.5271, 0.9801, 0.5523], ["O", 0.3784, 0.9464, 0.9471], ["O", 0.1596, 0.8493, 0.8637], ["Ti", 0.0161, 0.4056, 0.5208], ["O", 0.5828, 0.0411, 0.6915], ["O", 0.3579, 0.4912, 0.7227], ["O", 0.2663, 0.2849, 0.5336], ["Zn", 0.6677, 0.4309, 0.7735], ["O", 0.1576, 0.8605, 0.3845], ["Zn", 0.2616, 0.9917, 0.8315], ["Zn", 0.6744, 0.9157, 0.7582], ["O", 0.9969, 0.6927, 0.7491], ["O", 0.1834, 0.3167, 0.2321]]}, "run_times": ["r²SCAN and HSE06 on the channel's crystal in our DFT code (8 atoms): 40 s on 16 vCPUs (AMD EPYC).", "melt, quench and vibrations of the glass with PET-MAD, 6 runs (117 atoms): 964 to 1,126 s each on 4 vCPUs (Intel Xeon).", "r²SCAN relaxation of the glass in our DFT code, 6 runs (117 atoms): 205 to 996 s each on 16 vCPUs (AMD EPYC, Intel Xeon).", "levels of the glass in our DFT code, once with HSE06 and twice with dielectric-dependent PBE0, 6 runs (117 atoms): 366 to 647 s each on 16 vCPUs (AMD EPYC, Intel Xeon).", "melt and quench of the insulator on the channel with PET-MAD, 10 runs (234 atoms): 597 to 1,031 s each on 16 vCPUs (AMD EPYC, Intel Xeon).", "r²SCAN relaxation of the stack in our DFT code, 10 runs (234 atoms): 188 to 335 s each on 16 vCPUs (AMD EPYC)."]}